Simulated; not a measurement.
{"material": "amorphous Si₃N₄", "defect": "Au in place of Si", "method": "These results are calculated by density functional theory, in the hybrid HSE06 unless a key names another functional. The film is modelled by 6 periodic cells, with no surface, which were chosen from 32 for a low energy, a wide gap and few dangling bonds. First learned NEP potentials quenched them from the melt at about 20 K/ps and a chosen density, with springs against gas molecules, and the learned PET-MAD-S 1.6 annealed those. r²SCAN then aged each by keeping whichever of over 100 local disturbances lowered it, and r²SCAN+rVV10 relaxed it to zero stress. Plain r²SCAN then relaxed its atoms once more. Each site is a random Si atom of a cell. The film only relaxes about the defect, and isn't melted or annealed with it, so an impurity that was there during growth may be bonded otherwise. Our plane-wave PAW DFT code relaxed each charge at fixed volume and spin, first in r²SCAN (500 eV) from distorted starts and from the neighbouring charges' structures, and then in HSE06 (450 eV) from the best of those, at Γ. Spin–orbit coupling and zero-point motion are left out. Charged cells have Kumagai and Oba's correction, and vertical levels that of Gake et al., both in our own code, with the film's dielectric constants from perturbation theory in r²SCAN, at Γ in one to three of its cells.", "known_error": "In our tests, mostly on vacancies, H and main-group guests in oxides and nitrides, a site's thermodynamic level in HSE06 moved by 0.05 eV in VASP at the same structures (root mean square), by 0.2 in a cell four times as large, and by 0.2 with 60% more starts, which moved a mean of six sites by 0.1. Most hardly moved, and a few by 1 eV or more. Those starts moved HSE06's vertical levels by 0.4 eV, and formation energies in both HSE06 and r²SCAN by 0.2, apart from two sites in Si₃N₄. Where we compared them, HSE06's gaps of such cells lay from about 1.5 eV under measured ones (SiO₂ and AlN) to about 1 over (Nb₂O₅), so whether a level near an edge is in a real film's gap isn't settled.", "check_against_measurements": "We found no measured level of an identified defect in an amorphous nitride. In HSE06, eleven vertical levels in amorphous oxides were 0.9 eV from measured absorption, photoemission and detrapping energies (root mean square), which misses our bar of 0.6, though an absorption also has the attraction that these leave out. The error in a change was 1.2 eV, against 2.1 for predicting none. HSE06's thermodynamic levels in two silicate glasses failed against redox potentials in melts: under 80% of pairs were in order, and changes were worse than predicting none. A melt compensates each charge and these cells don't, and the errors follow the defect's charge, by about 1 eV for each unit.", "definitions": "A level is the Fermi level at which two relaxed charges are equal in energy, whatever barrier lies between them. A vertical level keeps the atoms of its first charge, and has no attraction between electron and hole. Each method's edges are its own highest filled and lowest empty levels of the same cell with nothing added. They can be tail states, and they and the film's own traps can lie on the miscoordinated atoms that a fast quench leaves. U is the level at which a charge gains an electron less that at which it loses one. It is given only at sites where every carrier is on or beside the defect, and the spin on the Au changes in both steps with no bond between anions made or broken, so its mean needn't be the difference of the mean levels. A carrier counts as spread if under about half of it lies in a sphere of 15 atoms' volume. So small a cell can't hold a shallow, hydrogen-like state. A state with no unpaired electron is spin-restricted. Each method has its own state of each charge, which is the lowest that it found, except that one with a spread carrier has to be 0.7 eV lower to count, and one with a carrier trapped elsewhere 0.5 eV. Charges that weren't tried can be lower, as the film itself can trap further carriers. A bond is any contact within 0.45 Å of the covalent radii's sum that no third atom bridges at over 80°. Formation energies have the Fermi level at the method's own valence edge, and exchange atoms with fcc Au and Si. They leave out what the glass itself gained, where undoing the defect shows a gain. If the Au held all the change, its formal valence would be the charge plus 4. An atom's spin or share is that in its Voronoi cell.", "charges_tried": ["0", "−1", "−2", "−3"], "site": "4 of 6", "place_angstrom": [4.2, 5.05, 8.19], "bonds_of_the_Si_that_was_there_in_r2scan": "N at 1.67, N at 1.72, N at 1.75, N at 1.80 Å", "the_host_cells_atoms_by_number_of_bonds_in_r2scan": {"N": {"2": 3, "3": 56, "4": 5}, "Si": {"4": 46, "5": 2}}, "structure_before_relaxing_made_from_the_r2scan_host": {"lattice_angstrom": [[10.895, -0.11, -0.23], [-0.111, 10.593, 0.037], [-0.231, 0.037, 10.568]], "positions_angstrom": {"N1": [8.18, 4.23, 0.93], "N2": [6.52, 0.1, 9.46], "N3": [7.82, 9.2, 4.79], "N4": [3.16, 2.53, 0.58], "N5": [0.16, 4.86, 8.09], "N6": [5.73, 0.32, 6.84], "N7": [5.23, 3.56, 2.25], "N8": [5.9, 0.13, 4.06], "N9": [1.57, 10.33, 7.78], "N10": [7.11, 6.58, 0.59], "N11": [5.29, 4.15, 7.15], "N12": [2.09, 9.65, 10.44], "N13": [7.27, 9.54, 2.02], "N14": [4.32, 7.58, 6.56], "N15": [3.23, 3.65, 5.17], "N16": [2.48, 4.24, 2.72], "N17": [7.47, 2.34, 8.16], "N18": [1.25, 0.19, 2.22], "N19": [9.86, 2.35, 6.88], "N20": [9.54, 6.27, 9.98], "N21": [8.59, 1.46, 0.4], "N22": [4.88, 6.47, 9.06], "N23": [1.02, 7.09, 6.51], "N24": [9.58, 3.28, 4.01], "N25": [4.81, 5.26, 4.49], "N26": [6.9, 1.74, 2.34], "N27": [1.92, 1.7, 6.45], "N28": [6.91, 8.38, 7.76], "N29": [8.71, 10.39, 7.96], "N30": [4.51, 9.2, 8.72], "N31": [4.66, 8.19, 0.63], "N32": [4.71, 6.1, 1.79], "N33": [8.92, 7.16, 2.11], "N34": [7.29, 5.13, 8.63], "N35": [2.18, 9.92, 4.8], "N36": [9.76, 3.53, 9.56], "N37": [10.87, 2.75, 1.55], "N38": [7.17, 5.26, 3.31], "N39": [8.37, 8.78, 10.25], "N40": [5.85, 2.62, 10.38], "N41": [7.79, 4.11, 5.99], "N42": [1.22, 1.8, 4.05], "N43": [1.27, 2.48, 8.97], "N44": [5.33, 8.03, 3.6], "N45": [9.33, 7.93, 6.5], "N46": [3.6, 4.05, 9.38], "N47": [-0.28, 8.82, 8.97], "N48": [2.66, 8.55, 2.48], "N49": [1.31, 4.8, 0.21], "N50": [10.42, 10.21, 5.78], "N51": [2.99, 6.85, 4.39], "N52": [9.47, 0.51, 3.03], "N53": [5.72, 2.46, 4.88], "N54": [2.82, 5.52, 7.28], "N55": [0.02, 5.5, 2.73], "N56": [2.38, 7.81, 8.79], "N57": [3.78, 1.49, 3.0], "N58": [8.13, 1.24, 5.53], "N59": [3.88, 1.31, 8.79], "N60": [9.49, 5.95, 4.81], "N61": [0.95, 4.51, 5.32], "N62": [0.29, 7.95, 4.06], "N63": [0.25, 8.2, 1.18], "N64": [6.75, 6.78, 5.57], "Si65": [7.53, 9.54, 8.91], "Si66": [2.08, 3.61, 10.06], "Si67": [6.29, 0.96, 5.51], "Si68": [5.5, 5.11, 2.94], "Si69": [5.27, 7.87, 7.98], "Si70": [10.62, 7.15, 2.35], "Si71": [8.03, 5.71, 1.96], "Si72": [4.94, 7.01, 5.02], "Si73": [5.34, 6.65, 0.23], "Si74": [1.35, 0.1, 6.06], "Si75": [7.65, 8.09, 6.18], "Si76": [7.79, 5.53, 4.99], "Si77": [5.13, 0.16, 8.33], "Si78": [10.46, 7.28, 5.35], "Si79": [6.63, 3.06, 1.33], "Si80": [-0.21, 3.17, 8.38], "Si81": [4.85, 3.74, 5.55], "Si82": [8.1, 0.59, 1.91], "Si83": [1.75, 2.88, 5.28], "Si84": [2.38, 0.58, 3.5], "Si85": [2.02, 8.28, 4.08], "Si86": [7.11, 1.65, 9.69], "Si87": [3.44, 8.7, 9.91], "Si88": [10.62, 5.05, 9.49], "Si89": [6.99, 3.97, 7.55], "Si90": [8.9, 2.9, 5.45], "Si91": [9.89, 9.35, 7.28], "Si92": [9.53, 2.9, 0.5], "Si93": [7.93, 5.56, 10.0], "Si94": [7.91, 8.21, 1.15], "Si95": [9.12, -0.08, 4.68], "Si96": [0.98, 4.37, 1.87], "Si97": [1.35, 9.15, 8.96], "Si98": [4.19, 7.75, 2.26], "Si99": [2.68, 7.22, 7.19], "Si100": [3.54, 2.98, 2.14], "Si101": [11.0, 1.32, 2.58], "Si102": [2.93, 5.1, 4.26], "Si103": [5.48, 1.63, 3.37], "Si104": [6.51, 9.3, 3.63], "Si105": [1.56, 9.36, 1.39], "Si106": [1.18, 5.39, 6.84], "Si107": [2.27, 1.35, 8.1], "Si108": [10.42, 4.69, 4.07], "Si109": [8.53, 1.32, 7.27], "Si110": [9.9, 7.98, 10.1], "Si111": [4.21, 2.55, 9.93], "Au112": [4.2, 5.05, 8.19]}}, "gap_in_hse06_ev": 4.14, "gap_in_r2scan_ev": 3.26, "levels": [{"charges": "0/−1", "above_valence_edge_in_hse06_ev": 1.36, "below_conduction_edge_in_hse06_ev": 2.78, "above_valence_edge_in_r2scan_ev": 0.93, "notes_on_hse06": ["Here the spin changes on the atoms beside the Au, and hardly on the Au itself."]}, {"charges": "−1/−2", "above_valence_edge_in_hse06_ev": 2.88, "below_conduction_edge_in_hse06_ev": 1.26, "above_valence_edge_in_r2scan_ev": 2.3}, {"charges": "−2/−3", "above_valence_edge_in_hse06_ev": 2.41, "below_conduction_edge_in_hse06_ev": 1.72, "above_valence_edge_in_r2scan_ev": 1.77}, {"charges": "−1/−3", "above_valence_edge_in_hse06_ev": 2.65, "below_conduction_edge_in_hse06_ev": 1.49, "above_valence_edge_in_r2scan_ev": 2.03}], "vertical_levels": [{"from_charge": "0", "to_charge": "−1", "above_valence_edge_in_hse06_ev": 2.73, "below_conduction_edge_in_hse06_ev": 1.41}, {"from_charge": "−1", "to_charge": "0", "above_valence_edge_in_hse06_ev": 0.35, "below_conduction_edge_in_hse06_ev": 3.79}, {"from_charge": "−1", "to_charge": "−2", "above_valence_edge_in_hse06_ev": 3.83, "below_conduction_edge_in_hse06_ev": 0.31}, {"from_charge": "−2", "to_charge": "−1", "above_valence_edge_in_hse06_ev": 1.97, "below_conduction_edge_in_hse06_ev": 2.17}, {"from_charge": "−2", "to_charge": "−3", "above_valence_edge_in_hse06_ev": 4.38, "below_conduction_edge_in_hse06_ev": -0.24, "notes_on_hse06": ["Here it lies within the conduction band."]}], "u_by_charge_in_hse06_ev": {"−2": -0.46}, "states_in_hse06": [{"charge": "0", "unpaired_electrons": 1, "carriers": "on or beside the defect", "lowest_of_the_charges_tried_at_fermi_levels": "below 1.36 eV", "formation_energy_in_r2scan_ev": 8.56, "bonds_of_the_added_Au": "N at 1.98, N at 2.00, N at 2.10, N at 2.16, N at 2.23 Å", "atoms_with_most_spin": [{"atom": "N46", "spin": 0.55, "from_the_added_atom_angstrom": 2.2, "bonds": "Si at 1.70, Si at 1.71, Au at 2.23 Å"}, {"atom": "N4", "spin": 0.2, "from_the_added_atom_angstrom": 4.5, "bonds": "Si at 1.68, Si at 1.75, Si at 1.79 Å"}, {"atom": "Au112", "spin": 0.12}], "other_minima": [{"uncorrected_energy_over_this_in_hse06_ev": 0.41, "unpaired_electrons": 1}], "unpaired_electrons_tried_in_either_method": [1, 3], "starts": {"HSE06": 3, "r²SCAN": 9}, "largest_force_ev_per_angstrom": 0.024, "relaxed_positions_of_atoms_that_moved_over_0.15_angstrom": {"N11": [5.37, 3.7, 7.06], "N20": [9.4, 6.25, 9.87], "N22": [4.91, 6.93, 9.27], "N30": [4.4, 9.38, 8.69], "N31": [4.67, 8.38, 0.77], "N34": [6.91, 5.04, 8.66], "N46": [3.57, 4.19, 9.61], "Si69": [5.23, 8.09, 7.99], "Si73": [5.36, 6.85, 0.37], "Si89": [7.03, 3.78, 7.49], "Au112": [4.88, 5.27, 8.16]}}, {"charge": "−1", "unpaired_electrons": 0, "carriers": "on or beside the defect", "lowest_of_the_charges_tried_at_fermi_levels": "above 1.36 eV and below 2.65 eV", "formation_energy_in_r2scan_ev": 9.49, "correction_included_in_hse06_ev": -0.01, "bonds_of_the_added_Au": "N at 1.99, N at 1.99, N at 2.00, N at 2.09 Å", "other_minima": [{"uncorrected_energy_over_this_in_hse06_ev": 0.84, "unpaired_electrons": 2}], "unpaired_electrons_tried_in_either_method": [0, 2], "starts": {"HSE06": 2, "r²SCAN": 24}, "largest_force_ev_per_angstrom": 0.038, "relaxed_positions_of_atoms_that_moved_over_0.15_angstrom": {"N11": [5.46, 3.65, 7.19], "N16": [2.39, 4.09, 2.68], "N17": [7.63, 2.3, 8.22], "N22": [4.94, 6.87, 9.41], "N25": [4.85, 5.28, 4.72], "N31": [4.61, 8.32, 0.88], "N32": [4.69, 6.14, 1.95], "N34": [7.15, 5.17, 8.57], "N46": [3.48, 4.11, 9.22], "N54": [2.8, 5.52, 6.77], "Si68": [5.4, 5.08, 3.08], "Si69": [5.27, 8.0, 8.09], "Si72": [5.1, 7.04, 5.15], "Si73": [5.37, 6.84, 0.52], "Si89": [7.12, 3.81, 7.51], "Si98": [4.1, 7.74, 2.5], "Si102": [2.99, 5.28, 4.99], "Si111": [4.18, 2.64, 9.81], "Au112": [5.06, 5.09, 8.52]}}, {"charge": "−2", "unpaired_electrons": 1, "carriers": "on or beside the defect", "formation_energy_in_r2scan_ev": 11.79, "correction_included_in_hse06_ev": 0.42, "bonds_of_the_added_Au": "N at 2.04, N at 2.06, N at 2.07, N at 2.37 Å", "atoms_with_most_spin": [{"atom": "Au112", "spin": 0.44}, {"atom": "N46", "spin": 0.14, "from_the_added_atom_angstrom": 2.1, "bonds": "Si at 1.66, Si at 1.69, Au at 2.07 Å"}, {"atom": "N34", "spin": 0.11, "from_the_added_atom_angstrom": 2.4, "bonds": "Si at 1.60, Si at 1.67, Au at 2.37 Å"}, {"atom": "N11", "spin": 0.1, "from_the_added_atom_angstrom": 2.1, "bonds": "Si at 1.65, Si at 1.69, Au at 2.06 Å"}], "unpaired_electrons_tried_in_either_method": [1], "starts": {"HSE06": 1, "r²SCAN": 14}, "largest_force_ev_per_angstrom": 0.042, "relaxed_positions_of_atoms_that_moved_over_0.15_angstrom": {"N11": [5.44, 3.72, 7.15], "N12": [2.14, 9.47, 10.43], "N16": [2.4, 4.08, 2.69], "N17": [7.61, 2.31, 8.21], "N22": [4.88, 7.02, 9.43], "N25": [4.84, 5.29, 4.69], "N30": [4.41, 9.34, 8.7], "N31": [4.66, 8.36, 0.9], "N32": [4.7, 6.16, 1.94], "N46": [3.44, 4.09, 9.27], "N54": [2.8, 5.52, 6.73], "Si68": [5.4, 5.09, 3.06], "Si69": [5.26, 8.04, 8.04], "Si72": [5.11, 7.04, 5.13], "Si73": [5.39, 6.87, 0.52], "Si87": [3.57, 8.51, 9.93], "Si98": [4.13, 7.77, 2.48], "Si102": [3.0, 5.28, 4.97], "Si111": [4.17, 2.66, 9.81], "Au112": [4.91, 5.26, 8.41]}}, {"charge": "−3", "unpaired_electrons": 0, "carriers": "on or beside the defect", "lowest_of_the_charges_tried_at_fermi_levels": "above 2.65 eV", "formation_energy_in_r2scan_ev": 13.56, "correction_included_in_hse06_ev": 1.13, "bonds_of_the_added_Au": "N at 1.97, N at 1.99 Å", "other_minima": [{"uncorrected_energy_over_this_in_hse06_ev": 0.91, "unpaired_electrons": 2, "carriers": "some trapped elsewhere in the film"}], "unpaired_electrons_tried_in_either_method": [0, 2], "starts": {"HSE06": 2, "r²SCAN": 18}, "largest_force_ev_per_angstrom": 0.033, "relaxed_positions_of_atoms_that_moved_over_0.15_angstrom": {"N9": [1.28, 10.26, 7.73], "N11": [5.36, 3.74, 7.22], "N12": [2.16, 9.46, 10.41], "N16": [2.34, 3.99, 2.7], "N22": [5.1, 7.13, 9.35], "N25": [4.91, 5.32, 4.74], "N28": [7.0, 8.52, 7.71], "N29": [8.87, 10.43, 8.02], "N30": [4.41, 9.32, 8.61], "N31": [4.61, 8.21, 0.87], "N32": [4.71, 6.11, 2.01], "N43": [1.04, 2.25, 9.1], "N45": [9.46, 8.07, 6.51], "N46": [3.13, 3.76, 8.9], "N54": [2.85, 5.53, 6.74], "N56": [2.47, 7.7, 8.68], "N64": [6.96, 6.83, 5.64], "Si66": [1.94, 3.46, 10.04], "Si68": [5.44, 5.06, 3.1], "Si69": [5.35, 8.07, 7.96], "Si72": [5.29, 7.03, 5.15], "Si73": [5.34, 6.71, 0.46], "Si74": [1.28, 0.19, 5.93], "Si75": [7.8, 8.2, 6.2], "Si81": [4.89, 3.59, 5.68], "Si87": [3.64, 8.51, 9.89], "Si91": [10.15, 9.48, 7.32], "Si97": [1.42, 9.0, 8.94], "Si98": [4.11, 7.69, 2.51], "Si99": [2.8, 7.19, 7.07], "Si102": [3.1, 5.32, 5.0], "Si111": [4.12, 2.61, 9.69], "Au112": [4.27, 5.34, 9.18]}}]}